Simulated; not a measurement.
{"formula": "Dy2Ni2Sn", "space_group": "P4/mbm", "property": "Mössbauer parameters", "of": {"nucleus": "119Sn"}, "method": {"name": "r²SCAN", "program": "our DFT code", "known_error": "In our tests its isomer shifts missed 27 measured ones by 0.12 mm/s on average, and its splittings were typically a quarter off, and too large for tin(II)."}, "notes": ["The parameters are for atoms at rest. Velocities are for the γ ray of 23.87 keV. The splitting has the sign of eQVzz, for the excited level's tabulated quadrupole moment Q of −132 mb (Stone, IAEA, INDC(NDS)-0833, 2021).", "The isomer shift is against CaSnO₃ or SnO₂, from the density at the nucleus by a straight line that is fitted to the measured shifts of 27 sites. How well it ranks similar crystals hasn't been tested. Any hyperfine field from the 4f moments of Dy is left out.", "Spin–orbit coupling is left out, which can move the gradients at and beside Sn. In our tests it moved some heavy elements' by next to nothing, and Bi's in Bi₂Se₃ by over half.", "The remaining notes are on the crystal's structure and ground state.", "A real form can lie above another if it is made at high pressure or temperature. DFT can also misrank two forms, as r²SCAN puts rutile above anatase, and hcp Co above bcc.", "Dy is calculated as trivalent, with its 4f electrons held in the core, so their moment and levels are left out. Its PAW file is pslibrary's, regenerated with an added f projector that was set by agreement with VASP.", "The ground state's values with spin–orbit coupling are our DFT code's without it, plus the changes that VASP finds in r²SCAN, since our DFT code can't add it with our PAW files that hold 4f electrons in the core."], "values": {"sites": {"Sn": {"isomer_shift_mm_per_s": 1.74, "quadrupole_splitting_mm_per_s": -0.83, "Vzz_1e21_V_per_m2": 10.0, "asymmetry": 0, "Vzz_axis": "along c"}}}, "structure": {"cell": {"a": 7.302, "c": 3.65}, "sites": [["Dy", "4g", 0.1749, 0.6749, 0], ["Ni", "4h", 0.3804, 0.8804, 0.5], ["Sn", "2b", 0, 0, 0.5]], "relaxed_in": "r²SCAN", "starting_structure": "a calculated one from the Materials Project"}, "ground_state": {"method": "r²SCAN", "program": "our DFT code", "energy_above_hull_meV_per_atom": 20, "magnetic_order_without_4f_moments": "none"}, "notes_on_the_results": {"notes": ["By Löwdin's projections, Sn's valence shell holds 1.36 s and 3.08 p electrons, of which the p orbital along the axis of Vzz holds 0.92 electrons, and the two across it 1.08 each on average. These counts move charge from anions to cations, so they compare only between sites with like neighbours, and to about 0.03 electron. In our tests an imbalance of under 0.2 electron followed the gradient poorly. In a few test crystals an s electron was worth about +3.6 mm/s of shift, and a p electron −0.4.", "The remaining notes are on the crystal's structure and ground state.", "The crystal lies 20 meV per atom above another structure of this formula, one built by analogy with a form of Dy₂Ni₂In, in space group Cmmm."]}, "run_times": {"this_property": ["Our DFT code, r²SCAN single point with electric field gradients, 2 runs (10 atoms): 17 s (980 k-points) and 18 s (1,920 k-points) on 16 vCPUs (AMD EPYC).", "Our DFT code, r²SCAN single point (10 atoms, 448 k-points): 38 s on 4 vCPUs (AMD EPYC).", "Together these used 12 vCPU-minutes."]}}